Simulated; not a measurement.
{"formula": "Ca2Sc2Sb2P", "space_group": "I4/mmm", "property": "optical response and colour of a metal", "method": {"name": "r²SCAN+rVV10", "program": "dft", "known_error": "In our tests on 21 metals, its reflectance near 633 nm missed the measured one by 4 percentage points in the median, but by 19 to 28 in copper, TiN and AuAl₂, and in an earlier test by 38 in VN."}, "notes": ["The spectrum is that of independent particles, without local fields or spin–orbit coupling. The free electrons' damping isn't calculated, but taken as 0.1 eV. The transitions between bands are smeared by 0.1 eV, and their lifetimes, which would smooth peaks and dips, are left out.", "A reflectance is a flat surface's at normal incidence, and the colour is that of its mirror reflection in daylight. They and ε are means over polarisations. The film is free-standing and has that mean ε, and the sunlight is AM1.5G. The sphere is far smaller than the wavelength, and a value for a range is a mean over photon energy.", "The lowest plasmon is taken as the first energy at which ε₁ rises through zero with an ε₂ under 2, or under 5 if that zero is sharp. The strongest peak of energy loss can lie far higher. Over 8 eV ε₁ often grazes zero, so the plasmon can be many eV wide, and another zero could have counted. Its energy hasn't been tested against measurement."], "values": {"unscreened_plasma_energy_of_free_electrons_eV": 2.25, "least_unscreened_plasma_energy_over_polarisations_eV": 1.01, "polarisation_of_plasmon_and_onset": "across c", "lowest_plasmon_eV": 14.36, "interband_onset_eV": null, "reflectance_percent": {"450 nm": 44, "550 nm": 36, "633 nm": 37, "650 nm": 36}, "permittivity_at_633_nm": {"ε1": 11, "ε2": 9.2}, "interband_ε2": {"0.5 eV": 11, "0.75 eV": 6.1, "1 eV": 4.5, "1.25 eV": 5.3, "1.5 eV": 5.9, "2 eV": 9.4, "3 eV": 13, "5 eV": 7.5}, "colour_CIELAB": {"L*": 67, "a*": 3, "b*": -7, "C*": 8}, "sunlight_absorbed_by_an_opaque_piece_percent": 63, "daylight_through_a_10_nm_film_percent": 39, "width_of_hyperbolic_range_eV": 0.18, "absorption_of_a_small_sphere_in_water_um2_per_um3": {"400 to 700 nm": 11, "700 to 1350 nm": 5.0}, "mean_interband_ε2_from_800_to_2500_nm": 6.0}, "structure": {"cell": {"a": 4.862, "c": 16.007}, "sites": [["Ca", "4e", 0, 0, 0.1732], ["Sc", "4c", 0, 0.5, 0], ["Sb", "4e", 0, 0, 0.3704], ["P", "2a", 0, 0, 0]], "relaxed_in": "r²SCAN+rVV10", "starting_structure": "a calculated one from the Alexandria database"}, "ground_state": {"method": "r²SCAN+rVV10", "program": "dft", "energy_above_hull_meV_per_atom": 98, "magnetic_order": "none"}, "notes_on_the_results": {"notes": ["The free electrons' plasma energy is 2.25 eV (2.7 across c and 1.0 along c). The plasmon is given for light polarised across c, where the crystal conducts best. That polarisation's ε₁ first rises through zero at 0.88 eV, but with an ε₂ of 7.3 that is too damped to count as a plasmon. The lowest zero that is sharp, or has little loss, is the plasmon at 14.36 eV.", "Up to 8 eV, the mean ε₂ of the transitions between bands has a local peak of 14 at 2.8 eV. For light polarised across c, the ε₂ of the transitions between bands is already over 1 at 0.3 eV, the lowest energy that is looked at, so no onset is given. A clear window, in which it stays under 1 just above the plasmon, is looked for only where the plasmon lies under 5 eV.", "At 633 nm, depending on the polarisation, it reflects 38% across c and 35% along c, a contrast of 3 points.", "Between 0.5 and 5 eV, a small sphere of it in water absorbs with its most prominent peak at 0.81 eV, where its cross-section for each volume is 7.7 μm² per μm³ and ε is −2.1 + 7.9i for the polarisation that absorbs most. By 5 eV that cross-section has risen further, to 73. The sphere's plasmon needs ε₁ near −3.5 and a small ε₂.", "From 0.44 eV to 0.62 eV the crystal is hyperbolic: ε₁ is negative for one polarisation and positive for another, and in both larger in size than ε₂. The loss matters least at 0.47 eV, where ε is −27 + 21i across c and 7.2 + 5.7i along c. Its lower end is set by the positive ε₁, and just beyond it ε is 6.0 + 6.3i along c. Its upper end is set by the negative ε₁, and just beyond it ε is −12 + 12i across c."]}, "run_times": {"this_property": ["r²SCAN+rVV10 single point with independent-particle optics (7 atoms, 392 k-points, 196-point k-mesh for the optics, 114 bands, k·p interpolation between the k-points): 47 s on 4 vCPUs (AMD EPYC)."]}}